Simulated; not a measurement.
{"formula": "BaAg2SiF8", "space_group": "P2/m", "property": "phonon spectrum", "method": {"name": "harmonic phonons by finite displacements in r²SCAN", "program": "Our DFT code for the forces and phonopy 4.13 for the interpolation, with our own scripts for the force constants and sums", "known_error": "In our tests of r²SCAN, 11 of 136 crystals with a measured structure had an imaginary mode, and in 7 crystals whose lowest mode was at 20i to 73i cm⁻¹, VASP's lay within 9 cm⁻¹ of it."}, "notes": ["The force constants are from frozen waves at 8 distinct wavevectors, on a superlattice that is at least 8 Å across.", "The LO–TO splitting is from Born charges and ε∞ found by perturbation theory in our DFT code with r²SCAN.", "The optical frequencies at Γ are without the shift of the longitudinal modes.", "The zone's boundary is listed only where a wave doubles the cell.", "The dispersion's lines are in the reciprocal axes of the conventional cell, and run from Γ up to the wave that doubles the primitive cell. A point with * is interpolated, which is least sure for the lowest branches, and can make a real mode imaginary. At ζ = 0 the longitudinal modes have their shift for that direction. On a superlattice under 10 Å across, a low mode with * can be off by half or more, as one was in our test of HfVGe.", "A negative frequency is an imaginary one.", "Wavevectors q are in the reciprocal axes of the conventional cell.", "The remaining notes are on the crystal's structure and ground state.", "r²SCAN puts Cu's and Ag's filled d levels too high, so such a compound's gap is typically 1 to 2 eV too narrow, and can close."], "caution": "Some of these results are doubtful; see the notes after them.", "structure": {"cell": {"a": 4.497, "b": 7.4, "c": 5.421, "beta": 98.99}, "sites": [["Ag", "2i", 0, 0.2618, 0], ["Ba", "1g", 0.5, 0, 0.5], ["Si", "1h", 0.5, 0.5, 0.5], ["F", "2m", 0.0488, 0, 0.7603], ["F", "2n", 0.1703, 0.5, 0.302], ["F", "4o", 0.375, 0.3348, 0.677]], "relaxed_in": "r²SCAN", "starting_structure": "a calculated one from the Alexandria database"}, "values": {"has_imaginary_modes": true, "most_imaginary_frequency_cm-1": -19, "most_imaginary_at": "q = (0, 1/2, 1/2)", "highest_frequency_cm-1": 786, "optical_frequencies_at_gamma_cm-1": [34, 51, 53, 55, 74, 86, 95, 99, 106, 135, 159, 161, 164, 186, 189, 202, 255, 268, 276, 317, 343, 392, 394, 415, 447, 461, 471, 472, 485, 654, 666, 718, 721], "highest_longitudinal_frequency_at_gamma_cm-1": 783, "frequencies_at_zone_boundary_cm-1": {"q = (0, 1/2, 1/2)": [-19, 38, 40, 44, 49, 60, 63, 74, 83, 110, 128, 131, 134, 151, 174, 178, 194, 202, 253, 269, 273, 274, 301, 315, 390, 403, 408, 449, 463, 473, 482, 488, 653, 672, 720, 772], "q = (0, 0, 1/2)": [-19, 36, 40, 41, 42, 52, 66, 71, 81, 91, 108, 131, 143, 148, 174, 181, 200, 202, 254, 263, 268, 283, 304, 305, 394, 402, 414, 448, 465, 471, 483, 484, 652, 673, 703, 786], "q = (1/2, 1/2, 1/2)": [-12, 42, 45, 64, 66, 74, 89, 96, 103, 110, 118, 127, 128, 156, 162, 186, 198, 216, 245, 247, 265, 266, 302, 313, 373, 397, 401, 464, 468, 475, 492, 504, 650, 696, 706, 723], "q = (0, 1/2, 0)": [14, 27, 30, 43, 52, 53, 54, 78, 87, 100, 114, 121, 124, 152, 169, 182, 183, 190, 203, 255, 269, 315, 318, 347, 392, 394, 414, 447, 459, 471, 472, 494, 654, 667, 718, 785], "q = (1/2, 0, 1/2)": [14, 21, 54, 56, 61, 74, 80, 87, 94, 94, 132, 136, 141, 162, 167, 187, 189, 214, 242, 244, 264, 266, 299, 312, 374, 401, 408, 464, 469, 475, 487, 506, 650, 696, 698, 724], "q = (1/2, 0, 0)": [35, 36, 41, 41, 54, 62, 74, 76, 108, 110, 115, 134, 154, 157, 161, 169, 171, 176, 247, 265, 272, 272, 298, 332, 371, 402, 409, 464, 470, 472, 483, 485, 650, 683, 704, 765], "q = (1/2, 1/2, 0)": [38, 39, 41, 46, 57, 58, 70, 104, 105, 114, 116, 139, 141, 142, 166, 169, 170, 173, 246, 266, 269, 283, 304, 331, 371, 398, 402, 464, 471, 472, 482, 488, 650, 683, 715, 758]}, "dispersion_cm-1": {"(ζ, 0, 0)": {"ζ = 0": [0, 0, 0, 34, 52, 53, 74, 78, 88, 95, 99, 107, 135, 161, 164, 166, 186, 189, 248, 255, 271, 276, 317, 343, 392, 394, 415, 454, 461, 471, 476, 485, 654, 692, 721, 753], "ζ = 1/6*": [-13, 16, 35, 41, 52, 60, 80, 86, 89, 98, 105, 106, 135, 158, 166, 166, 179, 185, 253, 255, 272, 275, 311, 341, 389, 396, 414, 455, 462, 475, 475, 486, 653, 690, 716, 755], "ζ = 1/4*": [5, 22, 35, 48, 51, 65, 84, 85, 92, 101, 109, 116, 137, 156, 166, 168, 175, 182, 251, 259, 273, 274, 305, 338, 383, 398, 413, 457, 464, 474, 478, 486, 652, 688, 712, 758], "ζ = 1/2": [35, 36, 41, 41, 54, 62, 74, 76, 108, 110, 115, 134, 154, 157, 161, 169, 171, 176, 247, 265, 272, 272, 298, 332, 371, 402, 409, 464, 470, 472, 483, 485, 650, 683, 704, 765]}, "(0, ζ, 0)": {"ζ = 0": [0, 0, 0, 34, 51, 53, 55, 74, 86, 95, 99, 106, 135, 159, 161, 186, 189, 202, 202, 255, 268, 303, 333, 343, 392, 394, 415, 447, 461, 471, 472, 494, 654, 666, 718, 783], "ζ = 1/4*": [9, 16, 31, 46, 46, 53, 60, 76, 79, 92, 108, 117, 128, 154, 166, 186, 186, 196, 203, 255, 268, 306, 327, 345, 392, 394, 415, 447, 460, 471, 472, 494, 654, 667, 718, 784], "ζ = 1/2": [14, 27, 30, 43, 52, 53, 54, 78, 87, 100, 114, 121, 124, 152, 169, 182, 183, 190, 203, 255, 269, 315, 318, 347, 392, 394, 414, 447, 459, 471, 472, 494, 654, 667, 718, 785]}, "(0, 0, ζ)": {"ζ = 0": [0, 0, 0, 34, 52, 53, 55, 74, 92, 95, 99, 107, 135, 161, 164, 186, 189, 190, 236, 255, 268, 276, 317, 343, 392, 394, 415, 447, 461, 471, 481, 485, 654, 670, 721, 778], "ζ = 1/4*": [-4, 20, 36, 41, 49, 52, 56, 76, 77, 91, 114, 118, 139, 151, 171, 182, 194, 198, 251, 255, 268, 270, 311, 330, 394, 397, 415, 448, 465, 468, 482, 485, 653, 671, 712, 782], "ζ = 1/2": [-19, 36, 40, 41, 42, 52, 66, 71, 81, 91, 108, 131, 143, 148, 174, 181, 200, 202, 254, 263, 268, 283, 304, 305, 394, 402, 414, 448, 465, 471, 483, 484, 652, 673, 703, 786]}}, "density_of_states": {"bin_width_cm-1": 40, "percent_of_modes": [6, 13, 11, 8, 10, 2, 10, 4, 2, 4, 4, 9, 5, 0, 0, 0, 3, 4, 2, 1], "percent_imaginary": 0.2}, "mean_frequency_cm-1": null, "zero_point_energy_meV_per_atom": null, "vibrational_entropy_J_per_K_mol_atoms": null, "isochoric_heat_capacity_J_per_K_mol_atoms": null}, "ground_state": {"method": "r²SCAN", "program": "our DFT code", "energy_above_hull_meV_per_atom": 95, "magnetic_order": "none"}, "notes_on_the_results": {"notes": ["There are imaginary modes at 3 of the 8 wavevectors that were calculated. The lowest calculated mode is 19i cm⁻¹ at q = (0, 1/2, 1/2). It has 72% of its kinetic energy on Ba and 27% on F. F moves furthest. So the crystal would probably distort at 0 K, unless zero-point motion prevents it. Heat can make such a structure stable, which harmonic phonons can't show.", "The sums over the modes don't count as values, since they need every mode to be real. With every imaginary mode, which is 0.2% of all, taken as a real one of the same size, the sums over the zone give a mean frequency of 275 cm⁻¹, a zero-point energy of 51.2 meV per atom, and at 298 K an entropy of 29.4 and a heat capacity of 20.7 J/(K·mol of atoms). The lowest gap in the spectrum runs from 347 to 371 cm⁻¹."]}, "run_times": {"this_property": ["Our DFT code, r²SCAN single point, 27 runs (12 atoms, 96 k-points): 19 to 24 s each on 4 vCPUs (AMD EPYC), summing to 10 min.", "Our DFT code, r²SCAN single point, 77 runs (24 atoms, 48 k-points): 9 to 15 s each on 16 vCPUs (AMD EPYC), summing to 16 min.", "Our DFT code, r²SCAN DFPT permittivity and Born charges with their ground state (12 atoms, 80 k-points, further k-points of its own for the field's response): 28 s on 16 vCPUs (AMD EPYC).", "phonopy, phonon spectrum and thermal properties from given force constants (12 atoms): 8 s on 4 vCPUs (Intel Xeon).", "phonopy, phonon density of states from given force constants (12 atoms): 3 s on 4 vCPUs (Intel Xeon).", "phonopy, phonon dispersion from given force constants (12 atoms): 1 s on 4 vCPUs (Intel Xeon).", "Together these used 5.2 vCPU-hours."]}}